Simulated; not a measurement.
{"formula": "MnNi3", "space_group": "R-3m", "property": "relaxed structure and formation energy", "method": {"name": "r²SCAN", "program": "dft", "known_error": "On magnetic metals in our tests, it missed measured formation enthalpies by 0.08 eV per atom and volumes by 2% on average. Its competing phases and elements may have used any of our builds. Put on one zero, their energies agreed within 0.13 meV per atom in nine of ten, but about one magnetic run in fifty ended in another state."}, "notes": ["A learned potential took the relaxation's first steps, and DFT finished it. No distortion of lower symmetry was looked for, except any that an order of spins or orbitals brings, so the crystal may be unstable against one.", "The hull is built from a list of measured and predicted phases of these elements, in the same method. Most of those were relaxed by a learned potential and then loosely by DFT, which in a few left the potential's cell as it was.", "In our tests the cohesive energies of 22 transition metals missed by 0.4 eV per atom on average, and a compound carries its elements' errors in proportion.", "The states at the Fermi level are averaged over about 0.1 eV.", "A label such as Mn1 counts that element's sites, in the structure's order.", "The formation energy is relative to antiferromagnetic δ-Mn (lower in r²SCAN than its usual form) and ferromagnetic fcc Ni.", "r²SCAN can give a metal moments that are too large, or that the real one lacks, and can choose the wrong order."], "structure": {"cell": {"a": 5.021, "c": 18.431}, "sites": [["Mn", "3a", 0, 0, 0], ["Mn", "6c", 0, 0, 0.2205], ["Ni", "9e", 0.5, 0, 0], ["Ni", "18h", 0.1624, 0.8376, 0.5561]], "relaxed_in": "r²SCAN", "before_relaxation": {"source": "a calculated one from the Alexandria database", "space_group": "R-3m", "cell": {"a": 5.047, "c": 18.524}, "sites": [["Mn", "3a", 0, 0, 0], ["Mn", "6c", 0, 0, 0.2205], ["Ni", "9e", 0.5, 0, 0], ["Ni", "18h", 0.1634, 0.8366, 0.5561]]}}, "values": {"formation_energy_eV_per_atom": -0.179, "energy_above_hull_meV_per_atom": 24, "cohesive_energy_eV_per_atom": 4.48, "band_gap_eV": 0.0, "states_at_fermi_level_per_eV_per_atom": 0.65, "unenhanced_sommerfeld_coefficient_mJ_per_K2_per_mol_of_atoms": 1.54, "density_g_per_cm3": 8.58, "volume_Å3_per_atom": 11.18, "magnetic_order": "ferromagnetic", "kind_of_order_is_decided_in_this_method": true, "net_moment_μB_per_formula_unit": 5.52, "dimensions_of_bonding": 3, "is_polar": false, "nearest_neighbours_Å": {"Ni–Ni": 2.45, "Mn–Ni": 2.51}, "neighbours": {"Mn1": "12 Ni (6 at 2.51 and 6 at 2.52 Å) [cuboctahedron]", "Mn2": "12 Ni (9 at 2.51 and 3 at 2.53 Å) [anticuboctahedron]", "Ni1": "8 Ni (4 at 2.49 and 4 at 2.51 Å) and 4 Mn (2 at 2.51 and 2 at 2.53 Å) [cuboctahedron]", "Ni2": "8 Ni at 2.45 to 2.57 Å and 4 Mn (3 at 2.51 and 1 at 2.52 Å) [anticuboctahedron]"}, "shortest_distances_of_other_pairs_Å": {"Mn–Mn": 3.51}, "lowest_mixture_of_other_formulas": [{"formula": "MnNi5", "space_group": "Cmmm", "share_of_atoms": 0.75, "formation_energy_eV_per_atom": -0.129, "structure_is_from": "Alexandria"}, {"formula": "MnNi", "space_group": "Pm-3m", "share_of_atoms": 0.25, "formation_energy_eV_per_atom": -0.292, "structure_is_from": "the Materials Project"}], "energy_above_that_mixture_meV_per_atom": -9}, "measured": ["Measured on Ni3Mn (ordered fcc, Pm-3m): band gap 0 eV (metallic, no gap).", "Measured on Ni3Mn (Cu3Au type, Pm-3m): saturation moment per atom 1.1 μB (0 K, ordered state).", "Measured on MnNi3 (Cu3Au(L1_2) type, ordered, Pm-3m): saturation moment per atom 1.1 μB (extrapolated to 0 K, highest reported value).", "Measured on Ni0.75Mn0.25 (Pm-3m): saturation moment per atom 1.02 μB (atomically ordered).", "Measured on MnNi3 (Pm-3m): volume 11.60 Å³/atom (diffraction)."], "notes_on_the_results": {"notes": ["The crystal lies 24 meV per atom above another structure of this formula, a measured one (COD 1523338) in space group Pm-3m. That structure has a formation energy of −0.203 eV per atom and 11.2 Å³ per atom, and is listed with 4 atoms in its primitive cell. On its own mesh of k-points, that structure's gap is zero in r²SCAN."]}, "run_times": {"relaxation_and_ground_state": ["The learned potential PET-OMat, first guess at the structure, which DFT may not use (12 atoms): 11 s on 4 vCPUs (AMD EPYC).", "r²SCAN single point, 6 runs (12 atoms, spin-polarised): from 10 s (108 k-points) to 29 s (320 k-points, light settings) on 4 vCPUs (AMD EPYC), summing to 2.0 min.", "r²SCAN single point, 11 runs (spin-polarised): from 10 s (24 atoms, 200 k-points, light settings) to 88 s (48 atoms, 80 k-points, light settings) on 16 vCPUs (AMD EPYC), summing to 7.2 min.", "r²SCAN relaxation, 4 runs (spin-polarised): from 17 s (12 atoms, 320 k-points, 6 steps) to 1.7 min (24 atoms, 162 k-points, 5 steps) on 16 vCPUs (AMD EPYC), summing to 2.6 min.", "r²SCAN single point with band energies (12 atoms, 700 k-points, bands at 209 k-points, spin-polarised): 29 s on 16 vCPUs (AMD EPYC).", "Together these used 2.9 vCPU-hours."]}}